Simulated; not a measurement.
{"material": "amorphous SiO₂/largely crystalline HfO₂ with an oxide layer of 50% Lu and 50% Nb, at 3.6×10¹⁴ cations/cm²", "family": "thinner and thicker dipole layers between amorphous silica and largely crystalline hafnia", "design": {"dopant": "Lu", "codopant": "Nb", "share": 50, "cations": 4}, "added_cations_1e14_per_cm2": {"Lu": 1.81, "Nb": 1.81}, "method": "Learned potentials made this structure. NEP89 quenched the two films, and PET-MAD relaxed them, and then, with every mass set to 25 u, melted the middle of the stack at 5000 K, held it at 3200 K for 4.5 ps, cooled it to 1400 K in 9 ps and then to 100 K, and relaxed it. r²SCAN at 500 eV (PAW, Γ point, dipole correction) then relaxed it for up to 12 steps, towards 0.12 eV/Å. Atoms tagged 0 stayed where the potentials put them, and those tagged 2 moved as one body. The undoped stacks' and crystalline oxides' values were calculated beforehand in the DFT code, with the same PAW files. A threshold shift is the vacuum step of a blank, which is the same stack with a layer of HfO₂, less this stack's. The blank's layer has as many cations as this one. What HSE06 adds to the blank is taken from a blank with eight. No cell was tested for whether bonds still join the silica to the hafnia.", "check_against_measurements": "At this dose the method failed its check. With La, Al and Y, mean shifts from the blank were 0.165 V off, where predicting no shift gives 0.166, though the three came out in the measured order. From the stack with no layer, which wasn't the check's zero, they were 0.05 V off. The measured values were interpolated or scaled from other doses, and the other elements and quantities are unchecked at this one. No measured shift was compared for Lu. No measured shift was compared for Nb.", "limits": "There is no silicon channel, gate metal or fixed charge, and the layer was put at the interface by hand. The potentials have no explicit long-range electrostatics. PET-MAD's energies favour large dipoles more than r²SCAN's do, so it probably exaggerates differences between layers. The slab's free faces can set its gap. The melt's height is fixed by an assumed volume for each oxide, which the added thickness mostly repeats.", "note": "This is one small glass. Its step scatters from glass to glass by 0.6 to 1.2 V, depending on the layer, so only the mean of many is a prediction. A state's shares are as the DFT code divides it among the atoms, and another division would give other shares.", "zero_of_the_shifts": "The blank only adds HfO₂ to HfO₂, which should shift nothing, yet its vacuum step lies 0.21 ± 0.05 V from that of the stack with no layer, for an unknown cause. So the zero of these shifts is unsure by about that much, and those from the blank were mostly more negative than the measured ones. This layer's mean shift is negative from the blank and positive from the stack with no layer, so the calculation doesn't show which way it moves a threshold.", "threshold_shift_of_all_cells_V": {"mean": -0.045, "standard_error": 0.076, "cells": 127, "mean_from_the_stack_with_no_layer": 0.175}, "r2SCAN": {"vacuum_step_hafnia_less_silica_eV": -1.322, "slab_gap_eV": 3.101, "highest_filled_state_shares": {"Si": 0.02, "O": 0.93, "Hf": 0.01, "Lu": 0.04, "Nb": 0.01}, "lowest_empty_state_shares": {"Si": 0.02, "O": 0.36, "Hf": 0.0, "Lu": 0.02, "Nb": 0.6}, "threshold_shift_V": 0.72, "largest_force_left_eV_per_angstrom": 0.085, "dopants": {"Lu": {"effective_coordination_number": 6.0, "oxygen_bond_angstrom": 2.223, "share_of_its_oxygens_on_Si": 0.15, "share_of_its_oxygens_on_Hf": 0.85}, "Nb": {"effective_coordination_number": 4.34, "oxygen_bond_angstrom": 1.872, "share_of_its_oxygens_on_Si": 0.67, "share_of_its_oxygens_on_Hf": 0.11}}, "Si_O_Si_bridges": 42, "oxygens_on_one_Si": 12, "O_O_bonds": 0}, "structure_from_the_learned_potentials": {"cell_angstrom": [10.5, 10.5, 28.0], "elements": "Si Si O O O O O Si O O Si O O O Si O O O Si O O Si Si O O O O Si O O O O Si O Si O Si O Si O O O O O Si O Si Si Si O O Si Si O O O O O O Si O O O O O Si O Si Si O Si O O O O Hf O Hf Hf Hf O O O O O O Hf Hf Hf O O O Hf Hf Hf O O O O O Hf O O O O Hf Hf O O Hf O Hf O O O Hf Hf O O O Hf Hf O O Hf O Hf Hf O Hf O Hf O O O O O O O O O O O O O Lu O Nb O O O Nb O O Lu O", "tags": "000111010100000011001001000110110001111011011111100000000101101100010110222122122112112112122112112122221111222212121212121111222122111111112222111111111111", "positions_angstrom": [[7.484, 8.54, 6.24], [7.099, 0.85, 6.229], [1.597, 6.34, 5.898], [9.361, 2.093, 14.082], [4.556, 6.549, 10.772], [8.284, 0.584, 11.693], [4.735, 9.194, 8.907], [2.079, 9.35, 11.956], [6.748, 2.186, 5.362], [9.512, 2.972, 11.351], [2.865, 2.581, 6.365], [6.34, 3.605, 7.473], [8.898, 7.745, 6.287], [1.711, 3.65, 5.928], [1.023, 4.974, 6.54], [5.766, 0.5, 7.129], [9.21, 7.351, 16.937], [6.831, 6.28, 12.189], [5.43, 6.338, 6.004], [4.28, 2.982, 5.725], [5.149, 4.21, 11.849], [6.027, 9.98, 8.379], [9.657, 0.68, 8.059], [9.964, 4.704, 9.633], [5.428, 6.012, 7.619], [2.886, 7.628, 7.855], [1.308, 4.886, 8.142], [3.104, 5.84, 10.608], [3.224, 6.562, 14.968], [9.919, 5.189, 6.348], [6.783, 0.035, 9.709], [0.474, 8.993, 11.978], [6.574, 5.019, 8.256], [10.076, 2.051, 8.853], [5.82, 3.424, 5.932], [1.465, 3.098, 10.087], [5.156, 3.241, 13.144], [7.574, 8.902, 14.778], [3.778, 7.991, 14.309], [6.456, 7.503, 5.574], [3.502, 4.592, 9.612], [10.027, 6.748, 10.957], [7.07, 8.876, 7.788], [2.912, 8.364, 12.949], [5.821, 5.567, 11.198], [6.517, 4.956, 9.847], [9.674, 7.995, 11.871], [2.653, 1.693, 13.55], [8.184, 10.081, 10.395], [3.097, 2.569, 7.965], [2.08, 8.963, 5.769], [1.762, 10.338, 6.599], [2.645, 7.499, 6.25], [8.332, 1.097, 7.249], [2.472, 10.2, 8.043], [7.482, 9.965, 5.429], [10.321, 6.966, 8.298], [2.612, 9.132, 10.381], [4.007, 6.961, 5.561], [0.236, 6.165, 9.654], [2.177, 0.361, 12.694], [2.395, 1.121, 5.844], [9.358, 10.164, 9.271], [1.808, 6.522, 9.938], [0.201, 0.15, 6.929], [9.241, 6.435, 7.177], [7.943, 5.784, 7.869], [10.345, 3.189, 9.969], [3.154, 8.936, 8.777], [8.377, 8.672, 11.099], [2.369, 3.731, 8.904], [5.884, 4.93, 5.276], [5.595, 4.051, 20.707], [5.597, 7.551, 20.701], [8.122, 0.557, 20.902], [10.487, 7.585, 18.507], [8.119, 7.556, 20.898], [4.338, 0.551, 22.285], [5.806, 0.499, 18.607], [9.588, 4.053, 22.296], [2.868, 7.548, 20.892], [7.09, 0.668, 17.071], [1.379, 3.782, 17.134], [0.348, 0.564, 20.703], [3.816, 4.35, 17.455], [1.421, 5.768, 18.87], [4.34, 4.049, 22.29], [8.238, 2.35, 17.409], [2.735, 9.03, 17.29], [5.628, 2.303, 22.664], [9.097, 7.465, 13.252], [0.344, 4.051, 20.714], [9.588, 7.554, 22.285], [7.925, 5.804, 17.147], [0.031, 4.123, 18.65], [3.189, 2.297, 22.719], [1.948, 0.429, 17.313], [9.471, 2.35, 18.989], [0.38, 9.306, 22.648], [6.817, 3.912, 17.084], [1.756, 9.302, 21.18], [0.346, 7.55, 20.703], [2.872, 0.554, 20.894], [3.189, 9.299, 22.706], [9.931, 1.379, 16.726], [0.271, 0.594, 18.519], [5.471, 3.915, 18.515], [6.717, 2.752, 13.243], [8.438, 5.809, 22.718], [9.592, 0.555, 22.288], [5.599, 0.561, 20.705], [1.752, 2.301, 21.193], [6.629, 7.497, 17.063], [5.628, 9.302, 22.652], [5.313, 7.725, 13.921], [7.004, 5.804, 21.19], [2.724, 4.864, 13.832], [8.12, 4.054, 20.91], [2.524, 5.483, 12.05], [3.19, 5.804, 22.716], [5.453, 7.682, 18.588], [7.007, 9.306, 21.188], [1.616, 2.289, 19.07], [1.321, 7.578, 16.958], [2.756, 2.3, 17.294], [6.822, 2.323, 19.098], [4.337, 7.548, 22.28], [1.752, 5.798, 21.192], [8.441, 9.304, 22.716], [2.365, 5.774, 16.901], [0.379, 5.806, 22.664], [7.004, 2.305, 21.195], [3.726, 7.132, 17.765], [2.523, 1.837, 15.235], [6.827, 9.258, 19.079], [4.472, 1.999, 18.224], [9.304, 5.745, 18.823], [9.58, 9.477, 18.342], [1.499, 9.185, 19.074], [1.275, 5.037, 15.151], [8.44, 2.304, 22.724], [5.628, 5.802, 22.657], [0.38, 2.301, 22.667], [2.869, 4.05, 20.907], [6.418, 5.765, 18.942], [8.017, 9.143, 16.797], [4.493, 4.078, 14.346], [8.391, 2.172, 12.611], [3.478, 9.107, 15.446], [4.433, 9.556, 18.272], [7.567, 5.937, 15.122], [7.253, 7.294, 13.921], [9.327, 4.053, 16.812], [1.722, 3.032, 13.312], [0.358, 3.064, 15.298], [4.195, 1.925, 13.017]]}, "structure_after_r2SCAN": {"cell_angstrom": [10.5, 10.5, 28.0], "elements": "Si Si O O O O O Si O O Si O O O Si O O O Si O O Si Si O O O O Si O O O O Si O Si O Si O Si O O O O O Si O Si Si Si O O Si Si O O O O O O Si O O O O O Si O Si Si O Si O O O O Hf O Hf Hf Hf O O O O O O Hf Hf Hf O O O Hf Hf Hf O O O O O Hf O O O O Hf Hf O O Hf O Hf O O O Hf Hf O O O Hf Hf O O Hf O Hf Hf O Hf O Hf O O O O O O O O O O O O O Lu O Nb O O O Nb O O Lu O", "tags": "000111010100000011001001000110110001111011011111100000000101101100010110222122122112112112122112112122221111222212121212121111222122111111112222111111111111", "positions_angstrom": [[7.484, 8.54, 6.24], [7.099, 0.85, 6.229], [1.597, 6.34, 5.898], [9.317, 1.822, 14.115], [4.543, 6.394, 10.915], [8.357, 0.543, 11.638], [4.735, 9.194, 8.907], [2.113, 9.047, 11.941], [6.748, 2.186, 5.362], [9.61, 2.951, 11.406], [2.865, 2.581, 6.365], [6.34, 3.605, 7.473], [8.898, 7.745, 6.287], [1.711, 3.65, 5.928], [1.023, 4.974, 6.54], [5.766, 0.5, 7.129], [9.352, 6.71, 16.882], [6.914, 5.934, 12.167], [5.43, 6.338, 6.004], [4.28, 2.982, 5.725], [5.098, 3.975, 11.8], [6.027, 9.98, 8.379], [9.657, 0.68, 8.059], [9.95, 4.646, 9.568], [5.428, 6.012, 7.619], [2.886, 7.628, 7.855], [1.308, 4.886, 8.142], [3.076, 5.745, 10.638], [3.202, 6.134, 14.839], [9.919, 5.189, 6.348], [6.802, 0.001, 9.711], [0.498, 8.77, 11.984], [6.574, 5.019, 8.256], [10.076, 2.051, 8.853], [5.82, 3.424, 5.932], [1.485, 3.085, 10.08], [5.162, 2.967, 13.067], [7.52, 8.416, 14.856], [3.811, 7.544, 14.21], [6.456, 7.503, 5.574], [3.517, 4.59, 9.556], [9.964, 6.625, 10.911], [7.07, 8.876, 7.788], [2.954, 7.991, 12.859], [5.792, 5.352, 11.213], [6.478, 4.852, 9.826], [9.647, 7.849, 11.858], [2.786, 1.305, 13.51], [8.207, 10.013, 10.371], [3.097, 2.569, 7.965], [2.08, 8.963, 5.769], [1.762, 10.338, 6.599], [2.645, 7.499, 6.25], [8.332, 1.097, 7.249], [2.472, 10.2, 8.043], [7.482, 9.965, 5.429], [10.321, 6.966, 8.298], [2.624, 8.996, 10.36], [4.007, 6.961, 5.561], [0.237, 6.107, 9.622], [2.28, 0.004, 12.688], [2.395, 1.121, 5.844], [9.37, 10.125, 9.243], [1.797, 6.479, 9.977], [0.201, 0.15, 6.929], [9.241, 6.435, 7.177], [7.943, 5.784, 7.869], [10.364, 3.165, 9.98], [3.154, 8.936, 8.777], [8.392, 8.612, 11.098], [2.371, 3.722, 8.891], [5.884, 4.93, 5.276], [5.738, 3.359, 20.632], [5.74, 6.859, 20.626], [8.265, -0.135, 20.827], [10.632, 6.932, 18.449], [8.262, 6.864, 20.824], [4.481, -0.141, 22.21], [5.94, -0.163, 18.536], [9.731, 3.361, 22.222], [3.011, 6.856, 20.817], [7.229, 0.019, 17.015], [1.518, 3.143, 17.104], [0.491, -0.128, 20.628], [3.955, 3.696, 17.433], [1.572, 5.108, 18.815], [4.483, 3.357, 22.215], [8.383, 1.688, 17.318], [2.877, 8.394, 17.223], [5.771, 1.611, 22.59], [9.09, 7.26, 13.223], [0.487, 3.359, 20.639], [9.731, 6.862, 22.211], [8.073, 5.152, 17.036], [0.154, 3.471, 18.593], [3.332, 1.605, 22.644], [2.101, -0.206, 17.236], [9.614, 1.682, 18.903], [0.523, 8.614, 22.573], [6.955, 3.244, 16.988], [1.9, 8.61, 21.106], [0.489, 6.858, 20.628], [3.015, -0.138, 20.819], [3.332, 8.607, 22.631], [10.093, 0.734, 16.641], [0.426, -0.053, 18.434], [5.634, 3.244, 18.438], [6.738, 2.574, 13.186], [8.582, 5.117, 22.643], [9.735, -0.137, 22.213], [5.742, -0.131, 20.63], [1.895, 1.609, 21.118], [6.756, 6.81, 17.008], [5.771, 8.61, 22.577], [5.344, 7.225, 13.861], [7.147, 5.112, 21.115], [2.677, 4.486, 13.735], [8.263, 3.362, 20.836], [2.42, 5.198, 11.985], [3.333, 5.112, 22.641], [5.585, 7.0, 18.521], [7.15, 8.614, 21.114], [1.768, 1.612, 19.009], [1.461, 6.936, 16.919], [2.907, 1.673, 17.245], [6.979, 1.654, 19.021], [4.48, 6.856, 22.205], [1.895, 5.106, 21.118], [8.584, 8.612, 22.642], [2.502, 5.139, 16.875], [0.522, 5.114, 22.589], [7.147, 1.613, 21.12], [3.874, 6.483, 17.66], [2.672, 1.335, 15.177], [6.976, 8.579, 18.988], [4.636, 1.334, 18.128], [9.444, 5.087, 18.751], [9.739, 8.828, 18.324], [1.659, 8.526, 19.006], [1.336, 4.498, 15.168], [8.583, 1.612, 22.649], [5.771, 5.11, 22.582], [0.523, 1.609, 22.592], [3.012, 3.358, 20.833], [6.566, 5.082, 18.875], [8.129, 8.493, 16.845], [4.444, 3.722, 14.289], [8.451, 2.092, 12.6], [3.568, 8.634, 15.378], [4.582, 8.88, 18.208], [7.716, 5.403, 15.016], [7.296, 6.85, 13.928], [9.466, 3.411, 16.75], [1.79, 2.593, 13.289], [0.498, 2.485, 15.271], [4.285, 1.599, 12.901]]}, "run_times": ["melt and quench of 2 cells with the learned potential PET-MAD, 64 runs (156 atoms): 2,317 to 8,830 s each on 4 vCPUs (AMD EPYC, Intel Xeon).", "r²SCAN relaxation, 128 runs (156 atoms): 82 to 700 s each on 16 vCPUs (AMD EPYC, Intel Xeon).", "HSE06 single point, 4 runs (156 atoms): 394 to 645 s each on 16 vCPUs (AMD EPYC, Intel Xeon)."]}